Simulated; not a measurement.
{"material": "amorphous SiO₂/largely crystalline HfO₂ with an oxide layer of 50% Gd and 50% Sc, at 3.6×10¹⁴ cations/cm²", "family": "thinner and thicker dipole layers between amorphous silica and largely crystalline hafnia", "design": {"dopant": "Gd", "codopant": "Sc", "share": 50, "cations": 4}, "added_cations_1e14_per_cm2": {"Gd": 1.81, "Sc": 1.81}, "method": "Learned potentials made this structure. NEP89 quenched the two films, and PET-MAD relaxed them, and then, with every mass set to 25 u, melted the middle of the stack at 5000 K, held it at 3200 K for 4.5 ps, cooled it to 1400 K in 9 ps and then to 100 K, and relaxed it. r²SCAN in VASP at 420 eV (PAW, Γ point, dipole correction) then relaxed it for up to 12 steps, towards 0.12 eV/Å. Atoms tagged 0 stayed where the potentials put them, and those tagged 2 moved as one body. A threshold shift is the vacuum step of a blank, which is the same stack with a layer of HfO₂, less this stack's. The learned potential is poor for open 4f shells, so it melted Y in place of Gd, and only the DFT relaxation tells the two apart. There Gd is trivalent, with its 4f electrons held in the core, so their levels are left out of the gap. Our DFT code has no PAW file of Eu, Gd or Yb with 4f in the core, so VASP calculated these cells. The undoped ones are our DFT code's. The blank's layer has as many cations as this one. What HSE06 adds to the blank is taken from a blank with eight. No cell was tested for whether bonds still join the silica to the hafnia.", "check_against_measurements": "At this dose the method failed its check. With La, Al and Y, mean shifts from the blank were 0.165 V off, where predicting no shift gives 0.166, though the three came out in the measured order. From the stack with no layer, which wasn't the check's zero, they were 0.05 V off. The measured values were interpolated or scaled from other doses, and the other elements and quantities are unchecked at this one. Measured with Gd alone, in other stacks: about −0.35 V from a cap of unknown dose, though +0.11 V without the gate's silicon overlayer (Caraveo-Frescas et al., Applied Physics Letters, 2012). Measured with Sc alone, in other stacks: −0.05 V for a whole film of its oxide, with fixed charge taken out (Adachi et al., ECS Transactions 11(4), 157, 2007).", "limits": "There is no silicon channel, gate metal or fixed charge, and the layer was put at the interface by hand. The potentials have no explicit long-range electrostatics. PET-MAD's energies favour large dipoles more than r²SCAN's do, so it probably exaggerates differences between layers. The slab's free faces can set its gap. The melt's height is fixed by an assumed volume for each oxide, which the added thickness mostly repeats.", "note": "This is one small glass. Its step scatters from glass to glass by 0.6 to 1.2 V, depending on the layer, so only the mean of many is a prediction. A state's shares are of its weight inside VASP's PAW spheres, and another division would give other shares.", "zero_of_the_shifts": "The blank only adds HfO₂ to HfO₂, which should shift nothing, yet its vacuum step lies 0.21 ± 0.05 V from that of the stack with no layer, for an unknown cause. So the zero of these shifts is unsure by about that much, and those from the blank were mostly more negative than the measured ones. This layer's mean shift is negative from the blank and positive from the stack with no layer, so the calculation doesn't show which way it moves a threshold.", "threshold_shift_of_all_cells_V": {"mean": -0.132, "standard_error": 0.083, "cells": 128, "mean_from_the_stack_with_no_layer": 0.081}, "r2SCAN": {"vacuum_step_hafnia_less_silica_eV": -1.381, "slab_gap_eV": 3.412, "highest_filled_state_shares": {"O": 0.93, "Si": 0.0, "Hf": 0.06, "Gd": 0.01, "Sc": 0.0}, "lowest_empty_state_shares": {"O": 0.13, "Si": 0.0, "Hf": 0.86, "Gd": 0.0, "Sc": 0.0}, "threshold_shift_V": 0.462, "largest_force_left_eV_per_angstrom": 0.257, "dopants": {"Gd": {"effective_coordination_number": 5.4, "oxygen_bond_angstrom": 2.33, "share_of_its_oxygens_on_Si": 0.25, "share_of_its_oxygens_on_Hf": 0.83}, "Sc": {"effective_coordination_number": 4.45, "oxygen_bond_angstrom": 2.046, "share_of_its_oxygens_on_Si": 0.62, "share_of_its_oxygens_on_Hf": 0.62}}, "Si_O_Si_bridges": 43, "oxygens_on_one_Si": 10, "O_O_bonds": 0}, "structure_from_the_learned_potentials": {"cell_angstrom": [10.5, 10.5, 28.0], "elements": "O Si O Si O O O O O O Si O Si O O O O Si O Si O O O Si O O Si O O O O Si Si Si O O Si O Si O O O O O O O Si Si Si O Si O Si Si O Si O O O O Si O Si Si O O O O O O Si O O Hf O O Hf Hf Hf Hf O Hf O O Hf O Hf Hf Hf Hf O Hf O O O Hf O O Hf Hf O O O O O O O O O O O Hf Hf O O O O O Hf O Hf Hf O Hf Hf O O O Hf O O O O O O O Hf O O O O O O O Gd O Gd Sc O O O O Sc O", "tags": "0111001110100100101001000110011000001110001100011101000001111011111110112112122221121222211112211221122221221212112122212112111222211211111212111111111111", "positions_angstrom": [[3.092, 1.121, 7.713], [1.69, 9.588, 11.066], [5.396, 5.645, 9.858], [6.872, 9.65, 11.216], [2.183, 6.984, 5.922], [3.866, 6.94, 7.963], [1.976, 2.047, 9.922], [0.169, 9.367, 11.516], [7.057, 7.516, 14.369], [9.058, 6.115, 8.631], [5.679, 1.95, 12.021], [5.565, 9.463, 7.555], [1.804, 0.98, 8.679], [10.219, 7.029, 10.622], [3.583, 2.873, 5.899], [0.832, 9.074, 6.56], [9.275, 2.335, 10.461], [8.568, 6.41, 7.121], [1.855, 10.023, 9.499], [7.041, 9.083, 8.116], [3.903, 4.361, 8.196], [2.439, 8.19, 11.448], [1.005, 6.893, 8.234], [4.42, 4.039, 6.682], [9.868, 6.897, 6.231], [8.243, 8.938, 11.707], [9.989, 0.975, 14.403], [9.535, 0.22, 5.552], [8.294, 2.97, 8.182], [2.07, 3.05, 12.438], [6.663, 0.775, 11.358], [8.001, 0.454, 6.085], [0.483, 0.132, 6.287], [3.167, 1.306, 6.108], [6.786, 10.088, 5.347], [8.024, 4.979, 6.498], [1.068, 4.25, 12.978], [9.638, 7.319, 13.109], [9.674, 8.136, 11.73], [7.524, 7.674, 7.363], [7.779, 2.079, 5.906], [0.487, 0.898, 7.734], [6.843, 9.099, 9.693], [1.576, 5.69, 12.435], [7.997, 10.326, 7.614], [5.934, 3.531, 6.889], [3.774, 6.914, 6.318], [8.985, 3.644, 9.527], [2.575, 1.838, 11.458], [5.662, 9.055, 12.122], [7.532, 3.424, 6.83], [6.673, 5.878, 12.183], [3.947, 5.738, 9.069], [5.308, 9.598, 5.958], [4.627, 8.132, 5.606], [0.841, 7.464, 6.71], [4.285, 0.281, 5.54], [7.83, 4.531, 10.254], [1.051, 1.059, 14.765], [2.105, 0.365, 11.97], [9.259, 2.538, 12.061], [4.343, 5.45, 5.854], [10.489, 6.125, 9.31], [6.384, 4.881, 10.922], [10.463, 4.467, 9.507], [3.985, 6.555, 12.71], [5.744, 3.477, 11.422], [2.846, 5.913, 10.237], [10.104, 3.908, 12.34], [1.712, 0.873, 5.476], [2.711, 6.6, 11.727], [3.577, 2.051, 16.524], [3.83, 3.061, 20.646], [6.106, 6.462, 18.526], [6.695, 2.208, 16.382], [9.031, 8.307, 22.601], [3.359, 8.407, 16.8], [10.328, 3.056, 22.229], [2.416, 8.308, 21.128], [5.08, 3.056, 22.23], [6.551, 10.056, 20.838], [8.516, 1.119, 16.886], [1.972, 7.016, 16.572], [9.08, 6.556, 20.643], [0.684, 9.877, 18.73], [9.031, 1.309, 22.6], [10.328, 6.556, 22.228], [10.329, 10.055, 22.23], [7.665, 1.306, 21.125], [9.907, 4.496, 16.061], [5.237, 1.738, 18.815], [3.69, 3.025, 18.442], [9.805, 1.197, 12.821], [9.08, 10.055, 20.643], [3.782, 8.309, 22.604], [6.8, 3.121, 18.378], [7.404, 4.858, 19.115], [3.781, 4.813, 22.605], [2.415, 4.81, 21.129], [5.283, 7.798, 13.52], [9.162, 2.232, 15.161], [0.972, 4.807, 22.651], [3.781, 1.31, 22.603], [9.031, 4.808, 22.601], [1.303, 6.558, 20.84], [8.208, 4.725, 14.926], [9.082, 3.057, 20.642], [6.224, 8.306, 22.649], [2.049, 1.541, 18.934], [6.553, 3.056, 20.84], [10.336, 5.052, 18.266], [5.079, 10.056, 22.23], [1.716, 1.376, 16.566], [9.891, 6.499, 16.225], [6.224, 1.306, 22.651], [7.154, 6.668, 16.997], [1.302, 3.057, 20.841], [1.302, 10.058, 20.841], [7.666, 4.806, 21.125], [10.315, 1.042, 17.861], [2.415, 1.308, 21.129], [0.604, 6.869, 17.906], [1.888, 8.272, 19.01], [7.665, 8.307, 21.126], [6.038, 10.201, 18.666], [2.226, 4.346, 19.019], [6.812, 8.37, 19.095], [3.83, 10.058, 20.645], [5.079, 6.556, 22.229], [6.552, 6.556, 20.838], [3.831, 6.559, 20.645], [0.928, 3.188, 16.91], [1.799, 9.918, 17.04], [0.973, 8.307, 22.653], [9.246, 10.305, 15.285], [7.637, 1.162, 18.915], [0.308, 3.224, 18.806], [5.152, 4.321, 18.058], [9.908, 8.561, 17.995], [0.973, 1.306, 22.653], [4.46, 7.235, 17.816], [6.224, 4.805, 22.651], [4.487, 10.038, 17.467], [4.363, 8.868, 15.002], [5.154, 0.656, 15.652], [4.17, 1.632, 11.508], [8.363, 8.129, 16.16], [8.16, 6.107, 13.456], [0.738, 4.35, 14.559], [8.811, 3.135, 17.581], [5.683, 1.819, 13.701], [7.065, 10.12, 16.849], [7.288, 3.017, 14.531], [7.827, 2.852, 12.695]]}, "structure_after_r2SCAN": {"cell_angstrom": [10.5, 10.5, 28.0], "elements": "O Si O Si O O O O O O Si O Si O O O O Si O Si O O O Si O O Si O O O O Si Si Si O O Si O Si O O O O O O O Si Si Si O Si O Si Si O Si O O O O Si O Si Si O O O O O O Si O O Hf O O Hf Hf Hf Hf O Hf O O Hf O Hf Hf Hf Hf O Hf O O O Hf O O Hf Hf O O O O O O O O O O O Hf Hf O O O O O Hf O Hf Hf O Hf Hf O O O Hf O O O O O O O Hf O O O O O O O Gd O Gd Sc O O O O Sc O", "tags": "0111001110100100101001000110011000001110001100011101000001111011111110112112122221121222211112211221122221221212112122212112111222211211111212111111111111", "positions_angstrom": [[3.092, 1.121, 7.713], [1.837, 9.55, 11.087], [5.417, 5.604, 9.83], [7.081, 9.6, 11.202], [2.183, 6.984, 5.922], [3.866, 6.94, 7.963], [2.058, 2.047, 9.893], [0.442, 9.198, 11.81], [7.366, 6.98, 14.266], [9.058, 6.115, 8.631], [5.848, 1.857, 11.929], [5.565, 9.463, 7.555], [1.804, 0.98, 8.679], [10.313, 6.971, 10.647], [3.583, 2.873, 5.899], [0.832, 9.074, 6.56], [9.39, 2.366, 10.383], [8.568, 6.41, 7.121], [1.797, 10.019, 9.515], [7.041, 9.083, 8.116], [3.903, 4.361, 8.196], [2.686, 8.183, 11.351], [1.005, 6.893, 8.234], [4.42, 4.039, 6.682], [9.868, 6.897, 6.231], [8.501, 8.932, 11.601], [10.349, 0.796, 14.124], [9.535, 0.22, 5.552], [8.294, 2.97, 8.182], [2.363, 3.082, 12.298], [6.89, 0.73, 11.282], [8.001, 0.454, 6.085], [0.483, 0.132, 6.287], [3.167, 1.306, 6.108], [6.786, 10.088, 5.347], [8.024, 4.979, 6.498], [1.353, 4.227, 12.894], [9.704, 7.161, 13.161], [9.842, 8.039, 11.814], [7.524, 7.674, 7.363], [7.779, 2.079, 5.906], [0.487, 0.898, 7.734], [6.898, 9.033, 9.698], [1.745, 5.745, 12.495], [7.997, 10.326, 7.614], [5.934, 3.531, 6.889], [3.774, 6.914, 6.318], [9.046, 3.658, 9.462], [2.769, 1.811, 11.366], [6.006, 8.985, 12.244], [7.532, 3.424, 6.83], [6.759, 5.826, 12.109], [3.947, 5.738, 9.069], [5.308, 9.598, 5.958], [4.627, 8.132, 5.606], [0.841, 7.464, 6.71], [4.285, 0.281, 5.54], [7.918, 4.555, 10.224], [1.41, 0.828, 14.478], [2.289, 0.36, 11.914], [9.487, 2.613, 11.966], [4.343, 5.45, 5.854], [10.51, 6.119, 9.291], [6.438, 4.835, 10.848], [10.52, 4.465, 9.406], [4.211, 6.434, 12.544], [5.915, 3.395, 11.368], [2.84, 5.865, 10.216], [10.376, 3.976, 12.212], [1.712, 0.873, 5.476], [2.866, 6.597, 11.694], [4.069, 1.597, 16.287], [4.468, 2.644, 20.382], [6.768, 6.069, 18.283], [7.192, 1.753, 16.249], [9.669, 7.89, 22.336], [3.91, 7.941, 16.7], [10.966, 2.639, 21.965], [3.054, 7.892, 20.864], [5.718, 2.64, 21.966], [7.189, 9.64, 20.574], [9.032, 0.71, 16.666], [2.529, 6.578, 16.405], [9.718, 6.138, 20.379], [1.339, 9.502, 18.448], [9.668, 0.892, 22.336], [10.965, 6.139, 21.964], [10.967, 9.638, 21.965], [8.303, 0.889, 20.861], [10.316, 4.12, 15.984], [5.79, 1.288, 18.601], [4.275, 2.566, 18.158], [10.05, 1.226, 12.598], [9.718, 9.638, 20.379], [4.42, 7.892, 22.34], [7.351, 2.68, 18.209], [7.97, 4.433, 18.882], [4.419, 4.396, 22.341], [3.053, 4.392, 20.865], [5.691, 7.434, 13.356], [9.537, 1.982, 14.995], [1.61, 4.39, 22.387], [4.419, 0.893, 22.339], [9.669, 4.391, 22.337], [1.94, 6.141, 20.576], [8.584, 4.464, 14.917], [9.719, 2.64, 20.378], [6.862, 7.889, 22.385], [2.595, 1.113, 18.694], [7.191, 2.639, 20.576], [10.897, 4.627, 18.106], [5.717, 9.639, 21.966], [2.182, 0.993, 16.25], [10.492, 6.101, 16.08], [6.861, 0.889, 22.387], [7.9, 6.334, 16.854], [1.94, 2.64, 20.577], [1.94, 9.642, 20.576], [8.304, 4.389, 20.861], [10.874, 0.592, 17.555], [3.052, 0.891, 20.865], [1.151, 6.462, 17.712], [2.576, 7.905, 18.731], [8.303, 7.89, 20.862], [6.626, 9.766, 18.45], [2.836, 3.9, 18.765], [7.371, 7.955, 18.897], [4.468, 9.641, 20.381], [5.716, 6.139, 21.965], [7.189, 6.139, 20.574], [4.469, 6.142, 20.381], [1.416, 2.777, 16.684], [2.382, 9.559, 16.723], [1.611, 7.89, 22.389], [9.634, 10.051, 14.918], [8.212, 0.731, 18.694], [0.912, 2.808, 18.592], [5.739, 3.836, 17.778], [10.559, 8.194, 17.761], [1.611, 0.889, 22.389], [5.12, 6.711, 17.484], [6.861, 4.388, 22.387], [5.036, 9.577, 17.335], [4.818, 8.47, 14.888], [5.634, 0.142, 15.461], [4.358, 1.54, 11.375], [8.99, 7.72, 15.686], [8.456, 5.577, 13.211], [1.079, 4.067, 14.455], [9.332, 2.7, 17.417], [5.992, 1.691, 13.578], [7.619, 9.689, 16.632], [7.579, 2.798, 14.529], [8.122, 3.09, 12.663]]}, "run_times": ["melt and quench of 2 cells with the learned potential PET-MAD, 64 runs (154 atoms): 2,725 to 5,747 s each on 4 vCPUs (AMD EPYC, Intel Xeon).", "r²SCAN relaxation in VASP, 128 runs (154 atoms): 889 to 4,118 s each on 16 vCPUs (AMD EPYC, Intel Xeon).", "HSE06 single point in VASP, 4 runs (154 atoms): 1,072 to 1,148 s each on 16 vCPUs (AMD EPYC, Intel Xeon)."]}